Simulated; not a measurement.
{"formula": "Li3CuTe2", "space_group": "Ibam", "property": "effective masses", "method": {"name": "r²SCAN without spin–orbit coupling or phonons, as the bare bands' conductivity masses, averaged over each edge's carriers at 300 K", "program": "The DFT code and BoltzTraP2 26.3.1", "known_error": "In our tests against HSE06 with spin–orbit coupling, r²SCAN's mean masses were 8% off for the electrons of 12 semiconductors and 13% off for the holes of nine, which were mostly too light."}, "notes": ["A carrier's mass is the harmonic mean over directions.", "The distance to the next band is the least at one k-point, among the states within 0.1 eV of the edge.", "Spin–orbit coupling on its heavy atoms can change the masses markedly.", "Coordinates of k are in the reciprocal axes of the conventional cell.", "The remaining notes are on the crystal's structure and ground state.", "r²SCAN puts Cu's and Ag's filled d levels too high, so such a compound's gap is typically 0.6 to 1.1 eV too narrow, and can close.", "With spin–orbit coupling a gap in r²SCAN is usually too narrow, so it needn't be nearer the real one than the gap without."], "caution": "Some of these results are doubtful; see the notes after them.", "structure": {"cell": {"a": 6.605, "b": 13.517, "c": 5.588}, "sites": [["Li", "4a", 0, 0, 0.25], ["Li", "8j", 0.175, 0.3287, 0], ["Cu", "4b", 0.5, 0, 0.25], ["Te", "8j", 0.2453, 0.6217, 0]], "relaxed_in": "r²SCAN", "starting_structure": "a calculated one from the Alexandria database"}, "values": {"electron_mass_mₑ": 0.75, "electron_masses_by_direction_mₑ": {"along a": 0.56, "along c": 0.83, "along b": 1.0}, "electron_density_of_states_mass_mₑ": 2.8, "effective_density_of_conduction_states_at_300_K_per_cm3": 1.1e+20, "conduction_bottom_at": "near k = (0.15, 0.63, 0)", "distance_to_the_next_conduction_band_eV": 0.01, "hole_mass_mₑ": 0.78, "hole_masses_by_direction_mₑ": {"along a": 0.61, "along c": 0.84, "along b": 1.0}, "hole_density_of_states_mass_mₑ": 1.2, "effective_density_of_valence_states_at_300_K_per_cm3": 3.2e+19, "valence_top_at": "Γ", "distance_to_the_next_valence_band_eV": 0.04}, "ground_state": {"method": "r²SCAN", "program": "dft", "energy_above_hull_meV_per_atom": 51, "magnetic_order": "none"}, "notes_on_the_results": {"notes": ["HSE06 puts the conduction bottom at zone-boundary point k = (0, 1, 0), so the electrons' masses may differ from these."]}, "run_times": {"this_property": ["r²SCAN single point with band energies, 2 runs (12 atoms, 48 k-points): 11 s (bands at 1 k-point) and 23 s (bands at 48 k-points) on 4 vCPUs (Intel Xeon).", "r²SCAN single point with band energies, 5 runs (12 atoms, 48 k-points): from 6 s to 11 s (both of those: bands at 320 k-points) on 16 vCPUs, summing to 44 s.", "BoltzTraP2, band interpolation and Boltzmann transport (12 atoms, 5 bands, 801 irreducible k-points): 19 s on 4 vCPUs (AMD EPYC).", "Together these used 15 vCPU-minutes."]}}